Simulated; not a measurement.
{"formula": "CaCo3V4O12", "space_group": "P1", "property": "lattice thermal conductivity", "of": {"temperature_K": 600}, "method": {"name": "the phonons' Boltzmann equation with three-phonon, four-phonon and isotope scattering but none by spins, and wave-like tunnelling between branches, on forces from r²SCAN+U", "program": "The DFT code, phono3py 4.13 and FourPhonon 1.3, with our own scripts for the force constants", "known_error": "Our test against measurement left out runs that failed such a check."}, "notes": ["The forces are those of the antiferromagnetic state that was calculated, at 0 K. Heat that the spins carry is left out, and so is their scattering of phonons. That scattering would lower the lattice's part, above all where the spins are disordered. In our test at 300 K, MnF₂, MnO and MnTe, and NiO and Fe₂O₃ with a U, came out at 0.7 to 1.4 times their measured conductivities, but Cr₂O₃ at 3.4 times.", "An element's sites are numbered in the order in which the structure lists them.", "Wavevectors q are in the reciprocal axes of the conventional cell.", "The remaining notes are on the crystal's structure and ground state.", "In our tests on oxides, the gap in r²SCAN with a U missed measured ones by 0.5 eV on average, and was about as often too wide as too narrow.", "r²SCAN+U can choose the wrong magnetic order, or give one to a crystal that really has none.", "With a U, an order of the d orbitals can distort a crystal far more than it really does."], "caution": "Some of these results are doubtful; see the notes after them.", "structure": {"cell": {"a": 6.353, "b": 6.369, "c": 6.372, "alpha": 109.49, "beta": 109.49, "gamma": 109.25}, "sites": [["Ca", "1a", 0, 0, 0], ["Co", "1a", 0.4522, 0.5022, 0.9561], ["Co", "1a", 0.4961, 0.9592, 0.4531], ["Co", "1a", 0.9979, 0.4905, 0.4939], ["V", "1a", 0.4949, 0.0033, 0.9861], ["V", "1a", 0.5013, 0.4999, 0.491], ["V", "1a", 0.9801, 0.4861, 0.9834], ["V", "1a", 0.9968, 0.9899, 0.4912], ["O", "1a", 0.1049, 0.8163, 0.3046], ["O", "1a", 0.1885, 0.6851, 0.8757], ["O", "1a", 0.2047, 0.3054, 0.4995], ["O", "1a", 0.295, 0.4993, 0.1893], ["O", "1a", 0.297, 0.1155, 0.8239], ["O", "1a", 0.4763, 0.1795, 0.2919], ["O", "1a", 0.5165, 0.8148, 0.6978], ["O", "1a", 0.6909, 0.8859, 0.1879], ["O", "1a", 0.7114, 0.5189, 0.8253], ["O", "1a", 0.8069, 0.6908, 0.5175], ["O", "1a", 0.8219, 0.2909, 0.1147], ["O", "1a", 0.8874, 0.1764, 0.6919]], "relaxed_in": "r²SCAN+U (U = 2.3 eV on Co and 1 eV on V)", "starting_structure": "a measured one from the Crystallography Open Database"}, "values": {"conductivity_W_per_m_K": null}, "ground_state": {"method": "r²SCAN+U", "program": "dft", "energy_above_hull_meV_per_atom": 57, "magnetic_order": "antiferromagnetic", "kind_of_order_is_decided_in_this_method": false}, "notes_on_the_results": {"notes": ["The conductivity isn't settled, since the fitted force constants miss the cubic forces by 26.4%, where the limit is 25%. That is a failure of the fit, which in a magnet or a metal can come of the electrons changing their state as the atoms move.", "Its phonons' widths are on average 9.2% of their frequencies, where we trust this perturbation theory only up to 8%. The solution itself came to 2.08 W/(m K), as a mean over directions. That and the figures below may be far off, and count as no values. In our tests, crystals that were too anharmonic mostly came out at 0.4 to 0.9 times their measured conductivities, but CuI at 4 times. The force constants were fitted to the forces in 140 randomly displaced supercells, with Born charges found by perturbation theory with PBEsol+U, on the crystal as relaxed in that, with a U of 3.32 eV on Co and 2.4 eV on V.", "By direction, the solution came to 2.14 W/(m K) along a, 2.05 along b and 2.05 along c.", "The heat capacity is 3.88 MJ/(m³ K). In displacements as large as classical thermal motion's, the cubic forces are 22% of the harmonic ones. The strongest bonds set that figure, which says little of a loosely held atom. Over all the modes, most of which carry little heat, the phonons' widths are on average 9.2% of their frequencies. Four-phonon collisions make 26% of the scattering of those that carry the heat.", "Half of the heat is carried by phonons below 121 cm⁻¹, and nine tenths below 364, in a spectrum that reaches 761. Half is carried by free paths of over 1.3 nm, in modes that hold 1.5% of the heat capacity. Half is carried by phonons that are faster than 2.6 km/s, and half by those that live longer than 0.48 ps. These medians follow whichever modes still carry the heat, so more scattering can raise them.", "By frequency, in steps of 50 cm⁻¹ from zero, the shares of the heat are 22, 19, 19, 8, 8, 8, 6, 5 and 2%, with 4% above 450. By branch, counted from the lowest at each wavevector, the first 6 carry 14, 14, 4, 13, 5 and 9%, and the other 54 together 41%.", "These are the 8 modes with the largest shares of the heat on this mesh of 343 wavevectors, each with its number of equivalent wavevectors, its frequency, speed and lifetime, and their joint share: branch 1 at q = (0, 1/7, 0), ×2, 37 cm⁻¹, 4.0 km/s, 6.7 ps, 3.3%; branch 1 at q = (1/7, 0, 0), ×2, 39 cm⁻¹, 4.3 km/s, 4.4 ps, 2.5%; branch 1 at q = (1/7, −1/7, 0), ×2, 39 cm⁻¹, 3.7 km/s, 5.4 ps, 2.2%; branch 1 at q = (0, 0, 1/7), ×2, 36 cm⁻¹, 3.4 km/s, 5.1 ps, 1.9%; branch 2 at q = (0, 0, 1/7), ×2, 41 cm⁻¹, 4.3 km/s, 3.3 ps, 1.9%; branch 2 at q = (0, 1/7, −1/7), ×2, 42 cm⁻¹, 4.2 km/s, 3.3 ps, 1.8%; branch 4 at q = (0, 0, 1/7), ×2, 73 cm⁻¹, 6.7 km/s, 1.1 ps, 1.5%; branch 2 at q = (0, 1/7, 0), ×2, 42 cm⁻¹, 3.8 km/s, 3.5 ps, 1.5%. The modes nearest Γ also stand for the longer waves that the mesh misses, so their shares, and those of the lowest frequencies, depend on the mesh. The four-phonon rates are sampled at random, so the lifetime and share of a mode that is scattered mostly that way can be far off.", "It would be 15% higher without four-phonon scattering, the same with one isotope of each element, and the same by relaxation times, which treat every collision as resisting the flow. Tunnelling between modes gives 66% of it, or 1.4 W/(m K), which is left out of the shares of the heat above. Our own correction for the longest sound waves, which phono3py's mesh samples poorly, gives 5% of the conductivity. In grains of 100 nm, whose walls scatter every phonon, it is 2.04 W/(m K), or 98% as much. That includes 1.4 W/(m K) of tunnelling, which was calculated again with the walls' scattering added to the modes' widths. Of the heat in those grains, tunnelling aside, half is carried below 127 cm⁻¹ and nine tenths below 367, and the lowest three branches carry 30%. With tunnelling, the conductivity within such a grain is 2.10 W/(m K) along a, 2.01 along b and 2.02 along c. Tunnelling isn't calculated again for the mean values without four-phonon scattering and with one isotope of each element, but is held at 1.4 W/(m K).", "By the fitted force constants, the lowest optical mode at Γ is 48 cm⁻¹, with 84% of its kinetic energy on Co (80% on Co3); and the lowest mode of the waves that double the cell, at q = (0, 0, 1/2), is 54 cm⁻¹, with 90% of its kinetic energy on Co (89% on Co3). A mode can be low because its atoms are heavy, so these shares needn't show which atom is held most loosely.", "At 600 K its phonons are strongly damped. Heat then also shifts their frequencies, which is left out, and can change the value by a third or more.", "A separate calculation of its harmonic spectrum, by frozen waves, found no imaginary mode at its own wavevectors.", "The remaining notes are on the crystal's structure and ground state.", "The crystal's relaxation began in space group Im-3 with 20 atoms in the primitive cell, and didn't keep that symmetry.", "The magnetic order is undecided, since the lowest states are too close to rank with confidence.", "The pattern of the opposed spins is in doubt, since the order that was lowest in rougher runs seems to lack a change of structure by which the ground state gained. The gap depends on the order: in r²SCAN+U and on the same k-points, another state, with a net moment of 7.0 μB per formula unit, has a gap that is 0.25 eV narrower."]}, "run_times": {"this_property": ["Drawing of randomly displaced supercells: 10 s on 4 vCPUs (AMD EPYC).", "r²SCAN+U single point, 146 runs (spin-polarised): from 2.5 min (120 atoms, 6 k-points) to 42 min (200 atoms, 2×2×2 k-mesh) on 16 vCPUs, summing to 23 h.", "PBEsol+U single point, 3 runs (40 atoms, spin-polarised): from 47 s (24 k-points) to 4.3 min (144 k-points) on 16 vCPUs (AMD EPYC), summing to 6.4 min.", "PBEsol+U search for the lowest filling of the orbitals (40 atoms, 8 k-points, spin-polarised, light settings): 6.5 min on 16 vCPUs (AMD EPYC).", "PBEsol+U relaxation, 2 runs (40 atoms, spin-polarised): 3.6 min (100 k-points, 2 steps) and 5.5 min (48 k-points, 10 steps) on 16 vCPUs (AMD EPYC).", "PBEsol+U single point with band energies, 2 runs (40 atoms, 100 k-points, spin-polarised): 2.0 min (bands at 30 k-points) and 5.2 min (bands at 193 k-points) on 16 vCPUs (AMD EPYC).", "PBEsol+U DFPT permittivity and Born charges with their ground state (40 atoms, 60 k-points, 144-point k-mesh for the field's response in a reduced basis, spin-polarised): 22 min on 32 vCPUs (AMD EPYC).", "phono3py and FourPhonon, phonon Boltzmann transport with three-phonon scattering and randomly sampled four-phonon processes, after a fit of force constants to given forces (20 atoms, 343 three-phonon q-points): 65 min on 16 vCPUs (Intel Xeon).", "Together these used 399 vCPU-hours."]}}